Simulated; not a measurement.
{"formula": "Sc3Ru2RhSn3", "space_group": "P-62m", "property": "orbital make-up of the electronic states", "method": {"name": "r²SCAN, with Löwdin's projections of the states", "program": "our DFT code", "known_error": "In our tests on 61 crystals, our DFT code and VASP agreed within 0.05 eV on a centre and 1 point on a share nine times in ten, but another choice of orbitals often changes a share by 10 to 60% of itself, and typically moves a centre by 0.1 eV, or by 0.3 for an early metal's d and 0.7 for a metal's p."}, "notes": ["Our DFT code projects the states on free atoms' orbitals, made orthogonal by Löwdin's method, and our own script averages over energy, so counts and shares are approximate.", "A shell's centre is the mean energy of the middle 80% of its filled states, over all its element's atoms, and its marks are the means around their 10% and 90% points. Its count includes its share of the bonds, so a formally empty shell has one too.", "Energies are from the Fermi level, and states are counted down to −12 eV, or −17 for Sc 3d, Sn 5s and Sn 5p. A shell may have gaps between its marks, so its centre is a mean and needn't be a level. Weight in a distant band can pull a mark far out, and the centre too.", "Densities of states are of both spins, and are converged to about 5%, except beside narrow peaks and in dips. Those at the Fermi level are averaged over about 0.1 eV, so beside a steep edge they take in its tail.", "The rest of the states lies in shells that aren't named, such as most elements' outer s, or in no orbital, as between the atoms. Most metals' empty p shells aren't projected on, so their neighbours' counts and shares take in part of that weight.", "The d shell of Sc is wide enough to take in part of the neighbours' states, so its weight in the filled states and at the Fermi level can be too high.", "These states are calculated without spin–orbit coupling, which would split Sn 5p."], "structure": {"cell": {"a": 7.547, "c": 3.397}, "sites": [["Sc", "3f", 0.3918, 0, 0], ["Ru", "2d", "1/3", "2/3", 0.5], ["Rh", "1a", 0, 0, 0], ["Sn", "3g", 0.7219, 0, 0.5]], "relaxed_in": "r²SCAN", "starting_structure": "a calculated one from the Alexandria database"}, "values": {"filled_shells": {"Sc 3d": {"electrons_per_atom": 1.8, "centre_eV": -1.96, "lower_mark_eV": -5.2, "upper_mark_eV": -0.3}, "Ru 4d": {"electrons_per_atom": 7.6, "centre_eV": -1.83, "lower_mark_eV": -3.3, "upper_mark_eV": -0.8}, "Rh 4d": {"electrons_per_atom": 8.5, "centre_eV": -2.72, "lower_mark_eV": -4.6, "upper_mark_eV": -1.2}, "Sn 5s": {"electrons_per_atom": 1.3, "centre_eV": -7.97, "lower_mark_eV": -9.4, "upper_mark_eV": -3.9}, "Sn 5p": {"electrons_per_atom": 2.8, "centre_eV": -3.14, "lower_mark_eV": -5.5, "upper_mark_eV": -0.6}}, "states_at_the_fermi_level_per_eV_per_atom": 0.8, "mean_states_per_eV_per_atom_in_ranges_from_the_fermi_level": {"−1.5 to 0 eV": 0.92, "−0.3 to 0 eV": 0.59, "0 to 0.3 eV": 0.82, "0 to 1.5 eV": 0.38}, "shares_at_the_fermi_level_percent": {"Sc 3d": 33, "Ru 4d": 26, "Sn 5p": 23, "Rh 4d": 9, "Sn 5s": 1, "the rest": 8}, "states_at_the_fermi_level_per_eV_per_atom_of_its_element": {"Sc 3d": 0.79, "Ru 4d": 0.95, "Rh 4d": 0.64, "Sn 5s": 0.02, "Sn 5p": 0.55}}, "ground_state": {"method": "r²SCAN", "program": "our DFT code", "energy_above_hull_meV_per_atom": 74, "magnetic_order": "none"}, "notes_on_the_results": {"notes": ["Within 1.5 eV of the Fermi level the density of states, per eV and atom and averaged over about 0.1 eV, is highest (1.74) at −1.35 eV. It stays above half of that from −1.78 to −0.88 eV, which reaches beyond those 1.5 eV. Within 1.5 eV of the Fermi level it is lowest (0.11) at +0.80 eV."]}, "run_times": {"this_property": ["Our DFT code, r²SCAN single point with density of states (9 atoms, 396 k-points, 1,900-point k-mesh for the density of states): 27 s on 16 vCPUs (AMD EPYC)."]}}